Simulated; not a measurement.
{"formula": "BaMoO4", "space_group": "P2_1/m", "property": "point defect", "of": {"defect": "Y on Ba's site"}, "method": {"name": "r²SCAN supercell at one k-point, searched from several starting structures in PBEsol, corrected for its size, and set against HSE06's band edges", "program": "VASP 6.6.1, with our DFT code for the band edges and the permittivity, and pydefect 0.10.1 for the correction"}, "notes": ["Charges from +1 to −1 were calculated, in a supercell of 48 atoms whose images lie 9.5 Å apart. There, at one mean-value k-point, away from Γ, VASP relaxed eleven defect structures with PBEsol, and then, with r²SCAN, the best at each charge that the defect held. A relaxation stops, often at its first step in the second functional, once it is predicted to gain under 4 meV more in the first or 8 meV in the second, and that gain is counted. One that runs out of steps may have up to 50 meV left. The size correction (after Kumagai and Oba) uses a static permittivity of 7.8 to 12.2 by axis.", "Only the nearest neighbours are listed, so longer bonds may be left out.", "The remaining notes are on the crystal's structure and ground state.", "In a wide-gap oxide of Ti, V, Nb, Ta, Mo or W, the gap in r²SCAN is typically 0 to 15% below the measured edge of absorption, by our tests."], "caution": "Some of these results are doubtful; see the notes after them.", "values": {"stable_charges": null, "transition_levels": null, "formation_energy_with_fermi_level_at_valence_band_top_eV": null, "formation_energy_with_fermi_level_in_mid_gap_eV": null}, "structure": {"cell": {"a": 4.746, "b": 5.871, "c": 7.492, "beta": 98.77}, "sites": [["Ba", "2e", 0.1579, 0.25, 0.3157], ["Mo", "2e", 0.4341, 0.25, 0.789], ["O", "2e", 0.3615, 0.25, 0.012], ["O", "2e", 0.8044, 0.25, 0.7893], ["O", "4f", 0.3055, 0.0088, 0.6559]], "relaxed_in": "r²SCAN", "starting_structure": "a calculated one from the Alexandria database"}, "ground_state": {"method": "r²SCAN", "program": "our DFT code", "energy_above_hull_meV_per_atom": 55, "magnetic_order": "none"}, "notes_on_the_results": {"notes": ["The band edges are HSE06's, by our DFT code, 5.6 eV apart. Aligned by the mean electrostatic potential, HSE06's valence-band top lies 0.72 eV below r²SCAN's, and its conduction-band bottom 0.38 eV above r²SCAN's, whose gap is 4.50 eV with the supercell's settings. Unless it is said below, a deep level stays put while those edges move, so its depth changes by that edge's shift.", "The defect's levels aren't settled, since at a charge of +1 and 0 the whole cell rearranged. Started from the same rearrangement, the perfect supercell gains nothing that matters in PBEsol, so the rearrangement is the defect's own, and reaches too far for this cell.", "The study goes on without counting those runs of the defect, so none of the numbers below is settled. That leaves no calculated state at a charge of +1 and 0, though one there may be stable. It may lie far lower, so any formation energy below may be far too high, and any charge beyond those that were calculated is a guess. As the Fermi level rises through the gap, the defect's charge goes from 0 to −1. (0/−1) isn't settled: at a charge of 0, a state that holds its hole may be missing. It isn't known whether the defect can turn positive.", "At a charge of −1, it has 7 O at 2.22 to 2.66 Å, where Ba had 9 O at 2.60 to 3.05 Å (of which 2 O are now 3.36 Å away), and lies 0.4 Å off the site, and 2 O atoms have moved 0.6 to 0.8 Å towards the defect's site.", "Formation energy, not settled: 4.55 eV with the Fermi level in mid-gap (7.10 eV or less at the valence-band top and 1.75 eV at the conduction-band bottom), under the conditions of growth that favour the defect most, with chemical potentials, counted from the elements at 0 K, of −5.91 eV for Y and −4.54 eV for Ba, in equilibrium with solid MoO₂ from the Materials Project and solid Y₂MoO₆ from the Materials Project.", "At a charge of +1 and −1 at least one starting structure didn't settle, or rearranged the whole cell, and is left out. Not every starting structure settled in the search for a distortion that traps a hole at a charge of −1, so a lower state at a charge of 0 may have been missed.", "These further numbers aren't settled. States at a charge of +1 and 0 aren't counted, since the whole cell rearranged. If they are counted, then by r²SCAN's own states, at +1, 0 and −1, (+1/0) lies 1.07 eV below the conduction-band bottom, and (0/−1) lies 0.24 eV below the conduction-band bottom. The formation energy in mid-gap is then 0.26 eV, under the conditions of growth that favour the defect most. At a charge of 0 the search for a trapped hole found one that is bound by 4.78 eV, but its level reached the gap's other edge, where this method can't follow it. The distortion that traps the hole costs 0.35 eV, so that its light would peak at 0.47 eV.", "The remaining notes are on the crystal's structure and ground state.", "The crystal lies 55 meV per atom above another structure of this formula, a measured one (COD 2300459) in space group I4_1/a."], "on_the_method": {"known_error": "Twenty donors' levels were 0.15 eV from measured ones on average, but the seven deeper than 0.1 eV were 0.4 off and the worst 1.4; formation energies were 0.5 eV off for Schottky and Frenkel pairs, nearly all in halides, and a like calculation of neutral oxygen vacancies was 0.8 eV off."}}, "run_times": {"this_property": ["Our DFT code, r²SCAN single point (12 atoms, 40 k-points): 5 s on 4 vCPUs (AMD EPYC).", "Our DFT code, HSE06 single point with band energies (12 atoms, 30 k-points, bands at 9 k-points): 47 s on 16 vCPUs (AMD EPYC).", "Our DFT code, r²SCAN single point with band energies (12 atoms, 90 k-points, bands at 4 k-points): 6 s on 4 vCPUs (AMD EPYC).", "Our DFT code, r²SCAN DFPT Γ-point phonons, permittivity and Born charges with their ground state (12 atoms, 40 k-points, further k-points of its own for the field's response): 26 s on 16 vCPUs (Intel Xeon).", "pydefect, finite-size charge corrections, 17 runs: 1 to 3 s each on 4 vCPUs (AMD EPYC), summing to 33 s.", "Its runs, timed or not, include those on the perfect crystal, and any on an element, but not those behind its hull of competing phases."]}}